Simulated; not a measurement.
{"formula": "Tb5Au2Sb", "space_group": "I4/mcm", "property": "phonon-limited electrical resistivity", "method": {"name": "An attempt at harmonic phonons and their coupling to the electrons by linear response in r²SCAN, without spin–orbit coupling, and then at the Boltzmann equation, whose result our own script scales to the converged plasma energy", "program": "our DFT code"}, "notes": ["Our DFT code relaxed the crystal again in r²SCAN, where its volume is the same. Linear response gave its harmonic phonons and their coupling to the electrons, on a mesh that stands for a supercell 11 Å wide. The electrons' smearing of 0.4 eV, with which the phonons were calculated, can hide a weak charge-density wave. For the sums over the Fermi surface, the phonons and their coupling were interpolated onto a much denser mesh.", "The 4f moments of Tb, which would scatter the carriers too, are left out. Spin–orbit coupling is left out, which may matter with Au.", "The remaining notes are on the crystal's structure and ground state.", "Tb is calculated as trivalent, with its 4f electrons held in the core, so their moment and levels are left out. Its PAW file is pslibrary's, regenerated with an added f projector that was set by agreement with VASP.", "The ground state's values with spin–orbit coupling are our DFT code's without it, plus the changes that VASP finds in r²SCAN, since our DFT code can't add it with our PAW files that hold 4f electrons in the core."], "caution": "Some of these results are doubtful; see the notes after them.", "values": {"resistivity_300K_microohm_cm": null}, "structure": {"cell": {"a": 8.084, "c": 13.001}, "sites": [["Tb", "4c", 0, 0, 0], ["Tb", "16l", 0.1556, 0.6556, 0.1421], ["Au", "8h", 0.3633, 0.8633, 0], ["Sb", "4a", 0, 0, 0.25]], "relaxed_in": "r²SCAN", "starting_structure": "a calculated one from the Materials Project"}, "ground_state": {"method": "r²SCAN", "program": "our DFT code", "energy_above_hull_meV_per_atom": 12, "magnetic_order_without_4f_moments": "none"}, "notes_on_the_results": {"notes": ["No value is given. Its Fermi surface has features that are too fine for the mesh. There were 2 runs, in which the phonons' mesh, the k-points and the Fermi surface's mesh stood for supercells of the following widths. At 11, 34 and 91 Å, the Fermi surface wasn't well resolved, and λ was 0.42. At 11, 34 and 137 Å, the same happened. No larger mesh was tried, by our limits on a calculation's memory and time.", "The run's numbers follow all the same. They may be far off.", "By the Boltzmann equation, phonons give a perfect crystal 104 μΩ cm at 300 K, as the inverse of its mean conductivity. It is 115 in the plane of a and b, and 87.4 along c.", "Carriers, in r²SCAN: a plasma energy of 2.33 eV, 0.77 states per eV per atom at the Fermi level, and a root mean square speed of 0.27 × 10⁶ m/s. The plasma energy is a root mean square over directions. It is 2.17 in the plane of a and b, and 2.61 along c.", "Scattering: λ = 0.42, and λ_tr = 0.42 with each collision counted by how much it turns the current. Half of λ_tr comes from phonons under 8.6 meV. The lifetime, by Drude's formula, is 8.68 fs.", "In μΩ cm, the resistivity is 1207 λ_tr over the square of the plasma energy in eV, times 0.99 for how fully 300 K excites the phonons, and times 1.11 for the rest: the current favours the states that scatter least, and the bands change within kT of the Fermi level. With only the temperature and the phonons' excitation changed, as in Ziman's formula, it rises by 0.340% per K at 300 K, and falls to 23.2 μΩ cm at 77 K, where that formula errs high. Half of the resistivity at 77 K comes from phonons under 8.1 meV.", "The mean free path, weighted by the current, is 2.59 nm. That is so short that a real crystal's resistivity would begin to saturate, below this value. A square wire 8 nm wide along c, the best of three directions at right angles, would have 110 μΩ cm, if its walls scatter every electron diffusely. Wires in other directions may differ: in our two tests on cubic metals, they gave up to 7% more in NiAl, and about twice as much in ReO₃.", "By Drude's formula, the resistivity is scaled from the plasma energy on the Fermi surface's mesh to the converged one. The mean free path isn't scaled, and its change with the mesh isn't given. With an eighth of the points on the mesh for the Fermi surface, the resistivity comes out within 1%, and the wire's differs by under 1%. The density of states on the mesh for the Fermi surface is 10% below the converged one, so λ is probably about as much too low. The figure that is given for the states at the Fermi level is the converged one, and not the mesh's. These numbers are from the run at 11, 34 and 137 Å. At q = (0.5, 0, 0.5) in the reciprocal axes of the cell that is given, where a distortion would double the primitive cell, the phonons are merely interpolated, so an instability there could be missed."], "on_the_method": {"known_error": "In our tests it gave 0.35 to 1.6 times the measured resistivities of 37 compounds, and typically 0.85 times, but no crystal in those tests has 4f moments. Those runs had passed the checks that this one failed."}}, "run_times": {"this_property": ["Our DFT code, r²SCAN single point, 2 runs (16 atoms): 18 s (3×3×3 k-mesh) and 26 s (200 k-points) on 4 vCPUs (Intel Xeon).", "Our DFT code, r²SCAN relaxation (16 atoms, 5×5×5 k-mesh, 2 steps): 16 s on 16 vCPUs (Intel Xeon).", "Our DFT code, r²SCAN DFPT electron–phonon coupling with its ground state, Boltzmann resistivity and Eliashberg equations, 2 runs (16 atoms, 108 k-points, 4-point q-mesh): 51 min (2,048-point fine k- and q-mesh) and 53 min (6,912-point fine k- and q-mesh) on 60 vCPUs (AMD EPYC).", "Together these used 105 vCPU-hours."]}}